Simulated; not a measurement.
{"formula": "Hf4CN2", "space_group": "C2/m", "property": "relaxed structure and formation energy", "method": {"name": "r²SCAN", "program": "dft", "known_error": "On compounds other than oxides and halides in our tests, it missed measured formation enthalpies by 0.06 eV per atom and volumes by 1.6% on average. Its competing phases and elements may have used any of our builds. Put on one zero, their energies agreed within 0.13 meV per atom in nine of ten, but about one magnetic run in fifty ended in another state."}, "notes": ["A learned potential took the relaxation's first steps, and DFT finished it. No distortion of lower symmetry was looked for, except any that an order of spins or orbitals brings, so the crystal may be unstable against one.", "The values with spin–orbit coupling rest on a further run, with no atom moved. All the others leave it out.", "The hull is built from a list of measured and predicted phases of these elements, in the same method. Most of those were relaxed by a learned potential and then loosely by DFT, which in a few left the potential's cell as it was.", "In our tests the cohesive energies of 22 transition metals missed by 0.4 eV per atom on average, and a compound carries its elements' errors in proportion.", "The states at the Fermi level are averaged over about 0.1 eV.", "A label such as Hf1 counts that element's sites, in the structure's order.", "The formation energy is relative to hcp Hf, graphite and N₂ molecules.", "Our list of phases has no other structure of this formula, so none was compared."], "values": {"formation_energy_eV_per_atom": -1.377, "energy_above_hull_meV_per_atom": 102, "cohesive_energy_eV_per_atom": 7.47, "band_gap_eV": 0.0, "states_at_fermi_level_per_eV_per_atom": 0.25, "unenhanced_sommerfeld_coefficient_mJ_per_K2_per_mol_of_atoms": 0.59, "density_g_per_cm3": 13.19, "volume_Å3_per_atom": 13.56, "magnetic_order": "none", "formation_energy_with_spin_orbit_eV_per_atom": -1.378, "band_gap_with_spin_orbit_eV": 0.0, "states_at_fermi_level_with_spin_orbit_per_eV_per_atom": 0.25, "dimensions_of_bonding": 3, "is_polar": false, "nearest_neighbours_Å": {"Hf–N": 2.22, "Hf–C": 2.27}, "neighbours": {"Hf1": "3 N (2 at 2.22 and 1 at 2.27 Å), 1 C at 2.28 Å and 12 Hf at 3.12 to 3.32 Å", "Hf2": "3 N (1 at 2.24 and 2 at 2.34 Å), 2 C at 2.27 Å and 12 Hf at 3.12 to 3.31 Å", "C": "6 Hf (4 at 2.27 and 2 at 2.28 Å)", "N": "6 Hf at 2.22 to 2.34 Å"}, "lowest_mixture_of_other_formulas": [{"formula": "Hf2CN", "space_group": "I4_1/amd", "share_of_atoms": 0.571, "formation_energy_eV_per_atom": -1.568, "structure_is_from": "our own calculations"}, {"formula": "Hf3N2", "space_group": "R-3m", "share_of_atoms": 0.238, "formation_energy_eV_per_atom": -1.608, "structure_is_from": "the Materials Project"}, {"formula": "Hf3N", "space_group": "P6_322", "share_of_atoms": 0.191, "formation_energy_eV_per_atom": -1.051, "structure_is_from": "Alexandria"}], "energy_above_that_mixture_meV_per_atom": 102}, "structure": {"cell": {"a": 11.953, "b": 3.223, "c": 5.524, "beta": 116.8}, "sites": [["Hf", "4i", 0.1284, 0, 0.4552], ["Hf", "4i", 0.3734, 0, 0.0306], ["C", "2a", 0, 0, 0], ["N", "4i", 0.2609, 0, 0.2636]], "relaxed_in": "r²SCAN", "before_relaxation": {"source": "a calculated one from the Alexandria database", "space_group": "C2/m", "cell": {"a": 11.978, "b": 3.232, "c": 5.543, "beta": 116.82}, "sites": [["Hf", "4i", 0.1285, 0, 0.4555], ["Hf", "4i", 0.3728, 0, 0.0295], ["C", "2a", 0, 0, 0], ["N", "4i", 0.2606, 0, 0.2637]]}}, "notes_on_the_results": {"notes": ["Through its 1 C and 3 N, Hf1 shares edges with 5 Hf, and corners with 10 Hf (Hf–N/C–Hf 93 to 180°). Through its 2 C and 3 N, Hf2 shares edges with 8 Hf, and corners with 9 Hf (Hf–N/C–Hf 93 to 180°).", "No lower state came from starting with parallel spins.", "Its electrons could fill whole bands, but these overlap the next by at least 1.22 eV."]}, "run_times": {"relaxation_and_ground_state": ["The learned potential PET-MAD, first guess at the structure, which DFT may not use (7 atoms): 12 s on 4 vCPUs (AMD EPYC).", "r²SCAN single point, 4 runs (7 atoms): from 13 s (384 k-points, light settings) to 23 s (384 k-points, spin-polarised, light settings) on 4 vCPUs (AMD EPYC), summing to 69 s.", "r²SCAN single point (7 atoms, 1,024 k-points): 9 s on 16 vCPUs (AMD EPYC).", "r²SCAN relaxation (7 atoms, 384 k-points, 5 steps): 13 s on 16 vCPUs (AMD EPYC).", "r²SCAN single point with band energies (7 atoms, 480 k-points, bands at 594 k-points): 12 s on 16 vCPUs (AMD EPYC).", "r²SCAN single point with density of states (7 atoms, 225 k-points, 1,800-point k-mesh for the density of states): 10 s on 16 vCPUs (AMD EPYC).", "r²SCAN+SOC single point with density of states (7 atoms, 225 k-points, 1,800-point k-mesh for the density of states): 38 s on 16 vCPUs (AMD EPYC).", "Together these used 27 vCPU-minutes."]}}